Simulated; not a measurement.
{"formula": "Ba3PbCl8", "space_group": "I4/mmm", "property": "refractive index and optical absorption", "method": {"name": "r²SCAN with spin–orbit coupling, by independent particles, with the shift that would give HSE06's gap without the coupling, and without excitons, local fields or phonons", "program": "dft", "known_error": "In our tests it missed 15 measured gaps of compounds of Tl, Pb or Bi by 0.4 eV on average, mostly too low, and eight refractive indices were 4% too high."}, "notes": ["Each transition is smeared by 0.1 eV, which limits how well an onset is placed.", "In our tests on five halides of Tl or Pb, HSE06's gap with the coupling was 0.4 to 1.0 eV narrower than the measured one.", "The remaining notes are on the crystal's structure and ground state.", "Without spin–orbit coupling, the gap in r²SCAN+rVV10 of a halide of Tl or Pb is typically about 10% too narrow.", "With spin–orbit coupling a gap in r²SCAN+rVV10 is usually too narrow, so it needn't be nearer the real one than the gap without."], "values": {"refractive_index_at_long_wavelengths": 1.81, "electronic_permittivity": 3.29, "refractive_index_at_589_nm": 1.85, "birefringence_at_long_wavelengths": 0.0, "birefringence_at_589_nm": 0.0, "abbe_number": 28, "onset_of_direct_absorption_at_1_per_μm_eV": 4.88, "onset_above_band_gap_eV": 0.24, "onset_of_direct_absorption_at_10_per_μm_eV": 4.88, "direct_absorption_at_589_nm_per_μm": 0, "efficiency_of_an_ideal_solar_cell_0.5_μm_thick_by_direct_absorption_percent": 0.0}, "structure": {"cell": {"a": 7.208, "c": 14.403}, "sites": [["Ba", "2a", 0, 0, 0], ["Ba", "4d", 0, 0.5, 0.25], ["Pb", "2b", 0, 0, 0.5], ["Cl", "16m", 0.2442, 0.2442, 0.3776]], "relaxed_in": "r²SCAN+rVV10", "starting_structure": "a calculated one, made by putting other elements into a structure from the Materials Project or the Crystallography Open Database and relaxing it with the learned potential PET-OMat"}, "ground_state": {"method": "r²SCAN+rVV10", "program": "dft", "energy_above_hull_meV_per_atom": 26, "magnetic_order": "none"}, "notes_on_the_results": {"notes": ["Every transition is moved up by 0.64 eV, which without the coupling would make the least direct gap 5.76 eV, as in HSE06. The coupling narrows r²SCAN's least direct gap by 0.87 eV, to 4.25 eV, which the shift makes 4.88 eV. It narrows r²SCAN's band gap by 0.85 eV, and the same change turns the 5.49 eV in HSE06 into 4.64 eV.", "Up to 12 eV, the mean ε₂, smoothed by 0.1 eV, has peaks of 3.3 at 5.0 eV, 3.4 at 6.5 eV, 3.2 at 7.9 eV and 5.0 at 9.1 eV.", "Without the coupling, by the same functional and shift, absorption would reach 1 per μm at 5.76 eV, which is 0.27 eV above its band gap of 5.49 eV; the index at 589 nm would be 1.84; the Abbe number would be 32.9; a film's efficiency would be 0.0%."]}, "run_times": {"this_property": ["r²SCAN single point, 2 runs (12 atoms): 8 s (32 k-points) and 13 s (5×5×5 k-mesh) on 4 vCPUs (Intel Xeon).", "r²SCAN single point with band energies, 2 runs (12 atoms, 32 k-points): 14 s (bands at 5 k-points) and 19 s (bands at 42 k-points) on 4 vCPUs (Intel Xeon).", "r²SCAN single point with band energies (12 atoms, 32 k-points, bands at 54 k-points): 6 s on 16 vCPUs (Intel Xeon).", "HSE06 single point with band energies (12 atoms, 16 k-points, bands at 5 k-points): 20 s on 16 vCPUs (Intel Xeon).", "r²SCAN+SOC single point with band energies (12 atoms, 32 k-points, with a search for the band edges over many further k-points): 17 s on 16 vCPUs (Intel Xeon).", "r²SCAN+SOC single point with independent-particle optics (12 atoms, 75 k-points, 4,800-point k-mesh for the optics, 262 bands): 7.8 min on 16 vCPUs (AMD EPYC).", "r²SCAN single point with independent-particle optics (12 atoms, 75 k-points, 4,800-point k-mesh for the optics, 131 bands): 1.8 min on 16 vCPUs (Intel Xeon).", "r²SCAN single point with independent-particle optics (12 atoms, 75 k-points, 131 bands, k·p interpolation between the k-points): 76 s on 4 vCPUs (Intel Xeon).", "Together these used 2.9 vCPU-hours."]}}